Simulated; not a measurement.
{"formula": "Ba2Cu(OH)6", "space_group": "P2_1/c", "property": "magnetic ground state among collinear orders", "method": {"name": "r²SCAN", "program": "dft", "known_error": "On insulators without a U in our tests, it told rightly whether a magnet has a net moment or is an antiferromagnet in 124 of 135, missed measured ordered moments by 0.4 μB on average, and gave an order to 9 of 22 that really have none. Its competing phases and elements may have used one too. Put on one zero, their energies agreed within 0.13 meV per atom in nine of ten, but about one magnetic run in fifty ended in another state."}, "notes": ["The moments are spins alone, and a site's is that within a sphere whose radius is about 0.4 of its atom's shortest bond.", "A label such as O1 counts that element's sites, in the structure's order."], "caution": "Some of these results are doubtful; see the notes after them.", "structure": {"cell": {"a": 6.011, "b": 6.504, "c": 10.038, "beta": 124.08}, "sites": [["Ba", "4e", 0.2858, 0.0693, 0.7485], ["Cu", "2a", 0, 0, 0], ["O", "4e", 0.1389, 0.0266, 0.2279], ["O", "4e", 0.1905, 0.7383, 0.0388], ["O", "4e", 0.451, 0.2492, 0.0602], ["H", "4e", 0.2703, 0.5811, 0.7921], ["H", "4e", 0.2789, 0.7372, 0.9814], ["H", "4e", 0.3455, 0.1488, 0.4782]], "relaxed_in": "r²SCAN", "starting_structure": "a measured one from the Crystallography Open Database"}, "values": {"magnetic_order": "antiferromagnetic", "kind_of_order_is_decided_in_this_method": false, "net_moment_μB_per_formula_unit": 0.0, "site_moments_μB": {"Cu": [0.67, -0.67], "O1": [0.03, -0.03], "O2": [0.04, -0.04]}, "list_of_orders": [{"order": "spins opposed in all of the Cu–Cu pairs at 5.98 Å, all at 6.01 Å and none at 6.50 Å", "energy_meV_per_magnetic_atom": -0.2}, {"order": "spins opposed in half of the Cu–Cu pairs at 5.98 Å, none at 6.01 Å and all at 6.50 Å", "energy_meV_per_magnetic_atom": -0.2}, {"order": "the ground state's order (spins opposed in all of the Cu–Cu pairs at 5.98 Å, none at 6.01 Å and none at 6.50 Å)", "energy_meV_per_magnetic_atom": -0.1}, {"order": "spins opposed in half of the Cu–Cu pairs at 5.98 Å, all at 6.01 Å and all at 6.50 Å", "energy_meV_per_magnetic_atom": -0.1}, {"order": "parallel spins", "energy_meV_per_magnetic_atom": 0}]}, "ground_state": {"method": "r²SCAN", "program": "dft", "energy_above_hull_meV_per_atom": 0}, "notes_on_the_results": {"notes": ["By their coarse meshes of k-points, the list's energies can be several meV off.", "The lowest orders that were compared lie within 1 meV per magnetic atom of each other, so in this method the crystal would order only below about 10 K, if at all, unless other pairs of spins couple more strongly.", "The magnetic order is undecided, since the lowest states are too close to rank with confidence. One of them has a net moment of 1.0 μB per formula unit, and the values are for another. Spins are opposed in all of the Cu–Cu pairs at 5.98 Å and in none at 6.01 Å. The spins form alternating (001) layers, 4.2 Å apart.", "This is the lowest state found from nine collinear starts. The list's distances and energies, per Cu, are from rougher runs with fewer k-points, on the structure relaxed from parallel spins. With the full k-points, and relaxed only where that promised a gain, this state lies 0.1 meV per Cu below parallel spins. Relaxing this order promised next to no gain, so its structure is the one to which the parallel start relaxed. The order that is lowest in the list has no final run to set against this one, so the pattern of the opposed spins is in doubt. The gap depends on the order: in r²SCAN and on the same k-points, another state, with a net moment of 1.0 μB per formula unit, has a gap that is 0.12 eV narrower. The list leaves out further states, from −0.1 up.", "Without a U, the gap in r²SCAN of a compound with moments on an open d shell can be several times too narrow."]}}